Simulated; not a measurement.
{"formula": "Cs2CdSn3Se8", "space_group": "P2_12_12_1", "property": "point defect", "of": {"defect": "Li on Cd's site"}, "method": {"name": "HSE06 supercell at one k-point, with the atoms held where r²SCAN+rVV10 left them after a search in PBEsol, and corrected for its size", "program": "VASP 6.6.1, with our DFT code for the band gap and the permittivities, and pydefect 0.10.1 for the correction", "known_error": "Only two deep acceptors' levels were checked, which were 0.06 and 0.13 eV deeper than measured; it binds localised holes less deeply than our study in r²SCAN, by up to 2 eV in the widest gaps."}, "notes": ["Only the nearest neighbours are listed, so longer bonds may be left out.", "The remaining notes are on the crystal's structure and ground state.", "The gap in r²SCAN+rVV10 is typically 20 to 30% too narrow, by our tests."], "caution": "Some of these results are doubtful; see the notes after them.", "values": {"host_band_gap_eV": 2.02, "stable_charges": [0, -1], "further_charges_may_be_stable": true, "transition_levels": [{"charges": "0/-1", "above_valence_band_eV": 0.62, "below_conduction_band_eV": 1.4}]}, "structure": {"cell": {"a": 7.962, "b": 12.67, "c": 18.559}, "sites": [["Cs", "4a", 0.2442, 0.1844, 0.1565], ["Cs", "4a", 0.249, 0.8787, 0.0499], ["Cd", "4a", 0.0169, 0.9978, 0.3461], ["Sn", "4a", 0.0077, 0.479, 0.6535], ["Sn", "4a", 0.2341, 0.4258, 0.9847], ["Sn", "4a", 0.2393, 0.4433, 0.3231], ["Se", "4a", 0.0088, 0.1163, 0.9499], ["Se", "4a", 0.0151, 0.107, 0.7376], ["Se", "4a", 0.0253, 0.8751, 0.2298], ["Se", "4a", 0.0337, 0.8682, 0.4587], ["Se", "4a", 0.2358, 0.6323, 0.1588], ["Se", "4a", 0.2352, 0.6239, 0.9542], ["Se", "4a", 0.2411, 0.8596, 0.8506], ["Se", "4a", 0.2411, 0.6418, 0.3546]], "relaxed_in": "r²SCAN+rVV10", "starting_structure": "a measured one from the Crystallography Open Database"}, "ground_state": {"method": "r²SCAN+rVV10", "program": "our DFT code", "energy_above_hull_meV_per_atom": 0, "magnetic_order": "none"}, "notes_on_the_results": {"notes": ["Charges from +1 to −1 were calculated, in a supercell of 112 atoms whose images lie 15.0 Å apart. There, at one mean-value k-point, away from Γ, VASP relaxed nine defect structures with PBEsol, and then, with r²SCAN+rVV10, the best at each charge that the defect held. A relaxation stops, often at its first step in the second functional, once it is predicted to gain under 4 meV more in the first or 8 meV in the second, and that gain is counted. One that runs out of steps may have up to 50 meV left. The size correction (after Kumagai and Oba) uses a static permittivity taken as 7.8 to 11.7 by axis. In our DFT code's perturbation theory with r²SCAN a polar vibration is too near zero in frequency to fix the permittivity, and that vibration is taken as real and very soft.", "VASP then ran HSE06 on three of the defect's structures and on the perfect cell, with the atoms held. Those are the states that were stable in r²SCAN or might become so, and the hybrid hasn't tested any other charge. The valence-band top is the perfect cell's highest level, moved by r²SCAN's step from its k-point to the true top, and the gap of 2.0 eV is HSE06's by our DFT code. These values leave out spin–orbit coupling, which narrows the ground state's gap by 0.08 eV.", "As the Fermi level rises through the gap, the defect's charge goes from 0 to −1. (0/−1) lies 0.62 eV above the valence-band top and 1.40 eV below the conduction-band bottom. No positive state was found to be stable in the gap (but no starting structure put a second hole into the first one's distortion).", "Counting from the valence-band top, the study from r²SCAN+rVV10's energies, in the same gap, has (0/−1) at 0.82 eV. That study's energy at a charge of 0 isn't plain r²SCAN's, whose self-interaction tends to spread a carrier. The trapped hole's energy is taken from its orbital, as calculated in the same structure without that carrier.", "At a charge of −1, it has 4 Se at 2.54 to 2.61 Å, where Cd had 4 Se at 2.65 Å. At a charge of 0, with one unpaired electron and 88% of the atoms' spin on two Se, it has 4 Se at 2.46 to 2.58 Å, where Cd had 4 Se at 2.65 Å, and lies 0.3 Å off the site, and one Sn atom has moved 0.8 Å towards the defect's site.", "With self-interaction taken out, the study in r²SCAN traps a hole 0.82 eV from the valence-band top, at a charge of 0. Methods can differ by half an eV or more on such a carrier, even on one structure."]}, "run_times": {"this_property": ["Our DFT code, r²SCAN single point, 2 runs (56 atoms): 22 s (6 k-points) and 2.6 min (24 k-points) on 16 vCPUs.", "Our DFT code, r²SCAN single point with band energies, 3 runs (56 atoms, 6 k-points): from 2.4 min (bands at 27 k-points) to 6.4 min (bands at 14 k-points) on 16 vCPUs (Intel Xeon), summing to 13 min.", "Our DFT code, HSE06 single point with band energies (56 atoms, 4 k-points, bands at 1 k-point): 24 min on 32 vCPUs (Intel Xeon).", "Our DFT code, r²SCAN single point with band energies (56 atoms, 18 k-points, bands at 4 k-points): 55 s on 16 vCPUs (AMD EPYC).", "Our DFT code, r²SCAN DFPT Γ-point phonons, permittivity and Born charges with their ground state (56 atoms, 12 k-points, 24-point k-mesh for the density and further k-points of its own for the field's response): 31 min on 16 vCPUs (AMD EPYC).", "pydefect, finite-size charge corrections, 18 runs: 2 to 3 s each on 4 vCPUs, summing to 51 s.", "Its runs, timed or not, include those on the perfect crystal, and the semilocal search for the defect's structures."]}}